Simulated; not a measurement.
{"formula": "FrSbS2", "space_group": "C2/c", "property": "spin–orbit splittings at the band edges", "method": {"name": "r²SCAN with spin–orbit coupling", "program": "dft", "known_error": "In our tests on 11 semiconductors with no atom heavier than tellurium, r²SCAN's split-off energies were typically 5% under the measured ones (in Carrier and Wei, arXiv:cond-mat/0403409), while its gaps are usually too narrow, and its spin splittings have had only one test against measurement (Sakano et al., arXiv:1205.3005)."}, "notes": ["The bands, and so the gap, were made self-consistent with spin–orbit coupling, with no atom moved.", "The crystal has an inversion, which with time reversal keeps every level twofold, so no band's spins are split.", "Coordinates of k are in the reciprocal axes of the conventional cell.", "The remaining notes are on the crystal's structure and ground state.", "Nearly all the compounds of Fr from which the hull is built are copies of like elements' compounds, so a missing competing phase is likelier than usual.", "The gap in r²SCAN+rVV10 is typically 20 to 30% too narrow, by our tests."], "values": {"r²SCAN_gap_without_the_coupling_eV": 2.09, "r²SCAN_gap_with_the_coupling_eV": 2.06, "valence_top_at": "zone-boundary point k = (0, 1, 0)", "conduction_bottom_at": "zone-boundary point k = (0, 1, 0)", "valence_spin_splitting_meV": 0, "valence_spin_splitting_coefficient_α_eV_Å": 0, "conduction_spin_splitting_meV": 0, "conduction_spin_splitting_coefficient_α_eV_Å": 0}, "structure": {"cell": {"a": 9.201, "b": 10.708, "c": 6.815, "beta": 117.99}, "sites": [["Fr", "4e", 0, 0.1586, 0.25], ["Sb", "4e", 0, 0.5779, 0.25], ["S", "8f", 0.1907, 0.4402, 0.2024]], "relaxed_in": "r²SCAN+rVV10", "starting_structure": "a guess, made by putting other elements into another crystal's structure, with its cell estimated from like compounds, by learned potentials and a fit to DFT's volumes"}, "ground_state": {"method": "r²SCAN+rVV10", "program": "dft", "energy_above_hull_meV_per_atom": 31, "magnetic_order": "none"}, "notes_on_the_results": {"notes": ["Without the coupling, neither edge is a threefold level that lies clear of the other bands, so no split-off energy is given.", "The remaining notes are on the crystal's structure and ground state.", "The crystal lies 31 meV per atom above another structure of this formula, one built by analogy with a form of CsSbS₂, in space group P2_1/c."]}, "run_times": {"this_property": ["r²SCAN single point, 2 runs (8 atoms): 27 s (36 k-points) and 67 s (144 k-points) on 4 vCPUs (Intel Xeon).", "r²SCAN single point with band energies, 3 runs (8 atoms, 36 k-points): from 19 s (bands at 25 k-points) to 37 s (bands at 88 k-points) on 4 vCPUs (Intel Xeon), summing to 81 s.", "r²SCAN+SOC single point with band energies (8 atoms, 36 k-points, with a search for the band edges over many further k-points): 4.5 min on 16 vCPUs (Intel Xeon).", "Together these used 84 vCPU-minutes."]}}